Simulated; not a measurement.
{"series": "Guests put into the same voids of amorphous Ni₅₀Zr₅₀, in which only the guest changes", "guest": "In", "host": "amorphous Ni₅₀Zr₅₀", "what": "One extra In atom, put in turn into each cell's roomiest void and the roomiest that lies 4.5 Å or more from that, and the lowest way that was found out of the place in which it comes to rest. That can be the site of a host atom, which it has pushed away. These are single hops, often uphill or with neighbours moving too, and not a path across the film.", "method": "Plane-wave PAW DFT in our DFT code, in neutral cells at the host's own lattice, with a Gaussian smearing of 0.1 eV and no vibrational terms. r²SCAN relaxed the atoms to about 0.025 eV/Å, and ran climbing-image elastic bands to 0.06, at the one k-point (¼, ¼, ¼) and without the program's default test that a top has only one unstable direction. Its energies are single points with a search for lower electronic states, on a shifted 2×2×2 mesh, with a smooth cutoff centred on 510 eV, and are extrapolated to no smearing. PBEsol and RPBE have the same structures, scaled to the host's volume in that functional, with no relaxation or search of their own, so a very low barrier can come out negative. They start from r²SCAN's state, or for a foreign guest from V to Ni afresh, with a moment on it.", "search": "The learned potential PET-MAD-S 1.6 let the guest fall, up to six times, to any lower state that it found within 2 Å or behind a barrier under 0.3 eV. It then pulled it in up to 16 directions until it rested in a well 2 Å or more away, and relaxed up to six of those paths. r²SCAN ran up to four of the lowest. From r²SCAN's start, another learned potential then made bands to up to 32 points around the guest, and r²SCAN ran up to three of the lowest. Where r²SCAN met a lower start, both searches proposed again from there, for up to six rounds in all. r²SCAN's lowest band from the last start that moves the guest 1.8 Å or more is given, with any that ends in a well preferred. In 1 of the voids a like guest's result pointed to a much lower path or site, so its path, or its whole structure with this guest in its place, was tried too, with more rounds from any lower start. ", "definitions": "The solution energy is the cell's with the guest, less the host's and that of an atom of the guest's element. Where the host relaxed to a lower state once the guest was taken out, that state is the reference (host_settled_by_eV). The barrier is the path's top over its start, and the top over the element is the sum of those two. Any settling of the glass along the path counts in its top and end. An element's reference is its crystal, relaxed in each functional: body-centred tetragonal In. A rate is (kT/h) exp(−barrier/kT), with that prefactor assumed, for a guest that is already at the start. It ignores the hop back, and so is no rate of diffusion. Neighbours lie within 0.45 Å of the sum of the two covalent radii. Charges and volumes are Bader's, and are null where the program warned of unstable basins at or beside the guest, and for Be, whose charges proved erratic. Moments are Hirshfeld's, and in a host that is otherwise no magnet a small one on the cell alone may be an artefact. atoms_near lists those within 3.6 Å of the guest, by their x, y and z from it in Å. band is at the one k-point, and gives each image's distance of the guest from its start in Å, and its energy in eV. Of the other bands, an unfinished one was usually stopped as too high, so its top is no saddle, and one to no well ends under 0.05 eV below its top. band's_warnings are the program's own codes. estimated_change_at_a_relaxed_volume_eV comes from the pressures and the bulk modulus, and isn't included in any value.", "lab_check": "This missed its check. In 16 scored cases in glasses of metals alone, the main method's mean barrier was on average 48% from the measured activation energy of diffusion (Hahn et al., 1987; Dörner and Mehrer, 1991; Sharma et al., 1994; Faupel et al., 2003; Rigoni et al., 2024), and too low in all, where our mark was 20%. So these single hops' barriers and rates shouldn't be taken for those of long-range diffusion. Changes between guests in one glass were off by a mean of 0.18 eV, or 65% of their measured size, and 8 of the 8 over 0.3 eV had the right sign. Ag's mean barrier in CuZr was 32% over a doubtful measurement that we had set aside beforehand. No solution energy was checked.", "known_errors": "Sites differ, so in nitrides and carbides a case's mean solution energy has a standard error of about 0.24 eV (34% of its typical size), and its mean barrier one of 0.23 eV (18%). In other hosts those are 0.16 eV (26%) and 0.18 eV (16%). A missed path leaves a barrier too high, and a missed site leaves a solution energy too high and usually its barrier too low. A settling of the glass that no run exposed counts as binding, and leaves a solution energy too low. The later rounds of the search lowered the first round's top by over 0.1 eV in 161 of 791 voids. In 5% of hops the motion across the top is chiefly the host's, so the barrier of the guest's own step may differ. In 15 cases, a search twice as hard from another seed moved 90 solution energies by a mean of 0.24 eV (31% of their mean size): 22 down and 14 up by over 0.1 eV, and at worst by 2.0. It moved 88 barriers by a mean of 0.29 eV (22% of their mean size): 22 down and 24 up by over 0.1 eV, and at worst by 2.5. It moved those 15 cases' mean barriers by a mean of 0.16 eV (12% of their mean size). Going from the one k-point to the mesh moved 1309 barriers of voids and vacancies by a mean of 0.05 eV (5% of their mean size), and a 3×3×3 mesh then moved 16 voids' barriers by a mean of 0.02 eV (1% of their mean size). VASP's r²SCAN, on the same structures, differed from 23 barriers by a mean of 0.005 eV (0.5% of their mean size). The test of a top's order left 13 voids' barriers unchanged, 12 of them in metallic glasses. Three more, in trial cells of nitrides, gave no comparison, as the repeat found a lower start. No larger cell was tried.", "the_host": {"cells": "3 periodic cells with no surface, chosen from four or five for a low energy and no strong Bragg peak, though so small a cell can be partly ordered or demixed. Learned potentials quenched them from the melt (NEP89, under 1 GPa, at about 1, 20 and 30 K/ps). The learned PET-MAD-S 1.6 annealed each briefly and kept whichever of 380 or more local disturbances, swaps of unlike atoms among them, lowered it, and r²SCAN relaxed it to about zero stress. Such a glass can still settle further, and a deposited film can be more porous, less pure or crystalline.", "atoms_in_a_cell": {"Ni": 50, "Zr": 50}, "in_r²SCAN_without_spin": {"density_g_cm3": 7.52, "one_cell's_rough_bulk_modulus_GPa": 140, "states_at_the_Fermi_level_per_eV_and_atom": 0.84, "mean_Bader_charges_e": {"Ni": -1.28, "Zr": 1.28}}}, "over_the_voids": {"solution_energy_eV": {"count": 6, "mean": {"r²SCAN": -0.11, "PBEsol": 0.0, "RPBE": 0.18}, "r²SCAN's_range": [-0.49, 0.46], "r²SCAN's_standard_error": 0.17, "methods'_agreement_beyond_0.05_eV": {"on_each_member's_sign": {"agree": 4, "disagree": 1, "too_close_to_tell": 1}, "on_each_pair's_order": {"agree": 14, "disagree": 0, "too_close_to_tell": 1}}}, "barrier_eV": {"count": 6, "mean": {"r²SCAN": 1.16, "PBEsol": 1.14, "RPBE": 1.07}, "r²SCAN's_range": [0.73, 1.55], "r²SCAN's_standard_error": 0.12, "methods'_agreement_beyond_0.05_eV": {"on_each_member's_sign": {"agree": 6, "disagree": 0}, "on_each_pair's_order": {"agree": 14, "disagree": 1}}}, "top_over_the_element_eV": {"count": 6, "mean": {"r²SCAN": 1.05, "PBEsol": 1.14}, "r²SCAN's_range": [0.65, 1.39], "r²SCAN's_standard_error": 0.12, "methods'_agreement_beyond_0.05_eV": {"on_each_member's_sign": {"agree": 6, "disagree": 0}, "on_each_pair's_order": {"agree": 12, "disagree": 0, "too_close_to_tell": 3}}}}, "voids": [{"cell": 1, "solution_energy_eV": {"r²SCAN": -0.49, "PBEsol": -0.34, "RPBE": -0.19}, "barrier_eV": {"r²SCAN": 1.21, "PBEsol": 1.09, "RPBE": 1.06}, "top_over_the_element_eV": {"r²SCAN": 0.72, "PBEsol": 0.75, "RPBE": 0.87}, "end_over_start_eV": {"r²SCAN": 0.66, "PBEsol": 0.53, "RPBE": 0.55}, "log10_of_the_hop's_rate_per_s": {"100 °C": {"r²SCAN": -3.5, "PBEsol": -1.8, "RPBE": -1.5, "spread": 2.0}, "400 °C": {"r²SCAN": 4.1, "PBEsol": 5.0, "RPBE": 5.2, "spread": 1.1}}, "in_r²SCAN": {"start's_distance_from_the_void_Å": 1.2, "at_the_start": {"neighbours": {"Ni": {"count": 5, "shortest_Å": 2.6, "mean_Å": 2.67}, "Zr": {"count": 7, "shortest_Å": 2.93, "mean_Å": 3.22}}, "charge_e": -0.16, "volume_Å³": 20.1, "moment_μB": 0.0, "atoms_near": "Ni -0.14 -2.54 -0.53; Ni 2.34 0.24 -1.18; Ni -2.63 0.43 0.09; Ni -1.45 1.56 -1.68; Ni -0.05 0.27 2.71; Zr 2.36 0.33 1.71; Zr -1.87 -1.23 -2.02; Zr -1.41 2.21 1.56; Zr 0.31 -2.54 1.98; Zr 0.55 3.12 -0.93; Ni -2.73 -2.02 0.33; Ni 1.12 2.75 1.74; Zr 0.52 0.84 -3.31; Zr 1.67 -1.95 -2.43"}, "host_atoms_displaced_over_1_Å_at_the_start": {"Ni": 2, "Zr": 1}, "rise_in_the_cell's_pressure_on_insertion_GPa": 1.78, "estimated_change_at_a_relaxed_volume_eV": {"solution_energy": -0.12, "barrier": -0.03}, "at_the_top": {"neighbours": {"Ni": {"count": 3, "shortest_Å": 2.5, "mean_Å": 2.56}, "Zr": {"count": 7, "shortest_Å": 2.84, "mean_Å": 3.07}}, "charge_e": -0.43, "volume_Å³": 20.7, "moment_μB": 0.0, "atoms_near": "Ni -1.68 0.87 1.63; Ni 2.05 1.56 -0.22; Ni -1.05 -1.98 1.30; Zr 2.02 -0.77 -1.84; Zr -2.71 -0.10 -0.88; Zr 2.54 -0.82 1.28; Zr 0.09 1.93 -2.37; Zr 1.15 1.78 2.22; Ni -1.94 2.45 -0.49; Ni -0.25 -0.46 -3.23; Zr 0.81 -3.18 -0.05; Ni -0.61 -2.49 -2.09; Zr -0.16 -0.97 3.28"}, "moving_most_across_the_top": "Ni, 2.6 Å from the guest", "at_the_end": {"neighbours": {"Ni": {"count": 3, "shortest_Å": 2.56, "mean_Å": 2.69}, "Zr": {"count": 8, "shortest_Å": 2.86, "mean_Å": 3.08}}, "charge_e": -0.49, "volume_Å³": 21.5, "moment_μB": 0.0}, "jump_Å": 1.94, "neighbours_left_behind": 5, "other_atoms_that_moved_over_1_Å": ["Ni 2.7", "Ni 1.7", "Ni 1.1"], "band": [[0.0, 0.0], [0.5, 0.2], [0.8, 0.07], [0.6, 0.38], [0.8, 0.99], [1.2, 1.14], [1.5, 1.29], [1.7, 1.01], [1.9, 0.8], [1.9, 0.71], [1.9, 0.59]], "other_bands'_tops_eV": ["1.33", "1.66", "1.63 (unfinished)", "1.66 (unfinished)", "2.56 (unfinished)"], "moved_with_spin": false, "rise_in_the_cell's_pressure_from_start_to_top_GPa": 0.19}}, {"cell": 1, "took_the_site_of_a_host_atom": "Zr", "solution_energy_eV": {"r²SCAN": 0.31, "PBEsol": 0.46, "RPBE": 0.58}, "barrier_eV": {"PBEsol": 0.98, "RPBE": 0.86}, "top_over_the_element_eV": {"PBEsol": 1.43, "RPBE": 1.44}, "end_over_start_eV": {"PBEsol": -0.01, "RPBE": 0.01}, "log10_of_the_hop's_rate_per_s": {"100 °C": {"r²SCAN": 0.1, "PBEsol": -0.3, "RPBE": 1.3, "spread": 1.6}, "400 °C": {"r²SCAN": 6.0, "PBEsol": 5.8, "RPBE": 6.7, "spread": 0.9}}, "in_r²SCAN": {"start's_distance_from_the_void_Å": 1.5, "at_the_start": {"neighbours": {"Ni": {"count": 5, "shortest_Å": 2.56, "mean_Å": 2.68}, "Zr": {"count": 8, "shortest_Å": 2.87, "mean_Å": 3.19}}, "charge_e": -0.4, "volume_Å³": 20.8, "moment_μB": 0.0, "atoms_near": "Ni 0.12 -1.61 -1.99; Ni 1.62 2.03 0.46; Ni 0.70 0.65 2.50; Ni 1.81 -2.00 -0.14; Ni -2.52 0.94 -0.81; Zr -2.47 -0.69 1.28; Zr 2.39 0.32 -1.66; Zr 0.33 -1.98 2.35; Zr -0.04 2.79 -1.43; Zr -0.75 2.56 1.73; Zr -1.29 0.74 -2.98; Zr -2.31 -2.13 -1.47; Zr 3.15 -0.11 1.59"}, "host_atoms_displaced_over_1_Å_at_the_start": {"Ni": 1, "Zr": 1}, "rise_in_the_cell's_pressure_on_insertion_GPa": 2.13, "estimated_change_at_a_relaxed_volume_eV": {"solution_energy": -0.16, "barrier": -0.03}, "at_the_top": {"neighbours": {"Ni": {"count": 3, "shortest_Å": 2.51, "mean_Å": 2.62}, "Zr": {"count": 8, "shortest_Å": 2.84, "mean_Å": 3.14}}, "charge_e": -0.54, "volume_Å³": 22.1, "moment_μB": 0.0, "atoms_near": "Ni -0.38 -1.88 -1.61; Ni 1.93 -1.20 1.24; Ni 0.96 0.61 -2.51; Zr 2.53 1.27 -0.15; Zr -1.60 1.00 2.18; Zr -2.65 -1.32 -0.27; Zr -1.60 1.73 -1.92; Zr 2.17 -1.80 -1.43; Zr -0.06 -3.15 0.79; Ni -2.81 1.82 0.18; Zr -0.12 3.39 -0.02; Ni -1.98 -1.80 2.13; Zr 0.33 -1.02 3.41"}, "moving_most_across_the_top": "Zr, 2.9 Å from the guest", "at_the_end": {"neighbours": {"Ni": {"count": 2, "shortest_Å": 2.62, "mean_Å": 2.65}, "Zr": {"count": 7, "shortest_Å": 2.86, "mean_Å": 2.95}}, "charge_e": -1.05, "volume_Å³": 24.9, "moment_μB": 0.0}, "jump_Å": 2.14, "neighbours_left_behind": 8, "other_atoms_that_moved_over_1_Å": ["Ni 3.4", "Zr 1.7", "Ni 1.1", "Ni 1.1", "Ni 1.0"], "band": [[0.0, 0.0], [0.1, 0.24], [0.2, 0.39], [0.6, 0.43], [1.2, 0.81], [1.6, 1.0], [1.9, 0.92], [2.1, 0.63], [2.3, 0.41], [2.3, 0.12], [2.1, 0.0]], "other_bands'_tops_eV": ["1.00", "1.00", "1.14", "1.29 (unfinished)", "1.39 (unfinished)", "1.51 (unfinished)"], "moved_with_spin": false, "rise_in_the_cell's_pressure_from_start_to_top_GPa": 0.19}}, {"cell": 2, "took_the_site_of_a_host_atom": "Ni", "solution_energy_eV": {"r²SCAN": -0.32, "PBEsol": -0.22, "RPBE": 0.0}, "barrier_eV": {"r²SCAN": 1.42, "PBEsol": 1.47, "RPBE": 1.29}, "top_over_the_element_eV": {"r²SCAN": 1.1, "RPBE": 1.29}, "end_over_start_eV": {"r²SCAN": 1.0, "PBEsol": 1.1}, "log10_of_the_hop's_rate_per_s": {"100 °C": {"r²SCAN": -6.3, "PBEsol": -7.0, "RPBE": -4.6, "spread": 2.4}, "400 °C": {"r²SCAN": 2.5, "PBEsol": 2.1, "RPBE": 3.5, "spread": 1.4}}, "in_r²SCAN": {"start's_distance_from_the_void_Å": 1.7, "at_the_start": {"neighbours": {"Ni": {"count": 4, "shortest_Å": 2.54, "mean_Å": 2.72}, "Zr": {"count": 8, "shortest_Å": 2.88, "mean_Å": 3.09}}, "charge_e": -0.58, "volume_Å³": 21.9, "moment_μB": 0.0}, "host_atoms_displaced_over_1_Å_at_the_start": {"Ni": 1}, "rise_in_the_cell's_pressure_on_insertion_GPa": 1.78, "estimated_change_at_a_relaxed_volume_eV": {"solution_energy": -0.11, "barrier": -0.07}, "at_the_top": {"neighbours": {"Ni": {"count": 4, "shortest_Å": 2.4, "mean_Å": 2.62}, "Zr": {"count": 8, "shortest_Å": 2.8, "mean_Å": 3.17}}, "charge_e": -0.67, "volume_Å³": 22.0, "moment_μB": 0.0, "atoms_near": "Ni -0.98 -2.18 0.21; Ni 2.41 1.00 -0.07; Ni 1.78 -0.55 1.84; Zr -2.11 1.83 -0.21; Zr 1.67 -2.02 -1.13; Ni -2.27 -0.12 1.74; Zr 0.50 2.19 1.77; Zr 0.70 2.55 -1.58; Zr -1.21 0.01 -2.93; Zr -0.30 -0.44 3.38; Zr -3.24 -1.38 -0.41"}, "moving_most_across_the_top": "Ni, 2.4 Å from the guest", "at_the_end": {"neighbours": {"Ni": {"count": 4, "shortest_Å": 2.5, "mean_Å": 2.65}, "Zr": {"count": 8, "shortest_Å": 2.85, "mean_Å": 3.11}}, "charge_e": -0.66, "volume_Å³": 22.1, "moment_μB": 0.0}, "jump_Å": 2.46, "neighbours_left_behind": 5, "other_atoms_that_moved_over_1_Å": ["Zr 1.6", "Ni 1.5", "Ni 1.3", "Ni 1.2", "Ni 1.1", "Zr 1.1", "Ni 1.0"], "band": [[0.0, 0.0], [0.4, 0.36], [0.8, 0.67], [1.0, 0.84], [0.9, 0.93], [1.1, 0.77], [1.2, 0.94], [1.4, 1.0], [1.7, 1.02], [2.0], [2.5, 0.81]], "other_bands'_tops_eV": ["1.95", "1.70 (to no well)", "1.72 (to no well)", "1.73 (to no well)", "1.40 (unfinished)", "2.06 (unfinished)", "2.41 (unfinished)"], "moved_with_spin": false, "rise_in_the_cell's_pressure_from_start_to_top_GPa": 0.45}}, {"cell": 2, "solution_energy_eV": {"r²SCAN": 0.46, "PBEsol": 0.64, "RPBE": 0.74}, "barrier_eV": {"r²SCAN": 0.73, "PBEsol": 0.59, "RPBE": 0.57}, "top_over_the_element_eV": {"r²SCAN": 1.2, "PBEsol": 1.23, "RPBE": 1.31}, "end_over_start_eV": {"r²SCAN": 0.24, "PBEsol": 0.13, "RPBE": 0.13}, "log10_of_the_hop's_rate_per_s": {"100 °C": {"r²SCAN": 3.0, "PBEsol": 4.9, "RPBE": 5.2, "spread": 2.2}, "400 °C": {"r²SCAN": 7.6, "PBEsol": 8.7, "RPBE": 8.9, "spread": 1.3}}, "in_r²SCAN": {"start's_distance_from_the_void_Å": 1.1, "at_the_start": {"neighbours": {"Ni": {"count": 5, "shortest_Å": 2.53, "mean_Å": 2.79}, "Zr": {"count": 8, "shortest_Å": 2.8, "mean_Å": 3.09}}, "charge_e": -0.6, "volume_Å³": 21.4, "moment_μB": 0.0}, "host_atoms_displaced_over_1_Å_at_the_start": {"Ni": 2, "Zr": 1}, "rise_in_the_cell's_pressure_on_insertion_GPa": 1.97, "estimated_change_at_a_relaxed_volume_eV": {"solution_energy": -0.14, "barrier": -0.02}, "at_the_top": {"neighbours": {"Ni": {"count": 3, "shortest_Å": 2.61, "mean_Å": 2.67}, "Zr": {"count": 6, "shortest_Å": 2.75, "mean_Å": 2.92}}, "charge_e": -0.78, "volume_Å³": 23.6, "moment_μB": 0.0, "atoms_near": "Ni -0.97 0.61 -2.34; Ni -2.23 1.34 -0.19; Zr -0.12 -1.79 2.08; Ni 1.35 0.38 2.40; Zr 0.56 -1.57 -2.25; Zr 0.12 2.63 -0.96; Zr -1.17 1.47 2.29; Zr 2.94 -0.21 0.25; Zr -2.56 -1.93 -0.63"}, "moving_most_across_the_top": "the guest", "at_the_end": {"neighbours": {"Ni": {"count": 4, "shortest_Å": 2.52, "mean_Å": 2.74}, "Zr": {"count": 6, "shortest_Å": 2.79, "mean_Å": 2.95}}, "charge_e": -0.68, "volume_Å³": 23.1, "moment_μB": 0.0}, "jump_Å": 2.33, "neighbours_left_behind": 7, "other_atoms_that_moved_over_1_Å": ["Ni 1.9", "Zr 1.7", "Ni 1.6", "Ni 1.6", "Zr 1.5", "Zr 1.2"], "band": [[0.0, 0.0], [0.2, 0.2], [0.3, 0.55], [0.5, 0.63], [0.6, 0.59], [0.7, 0.6], [0.7, 0.62], [1.1, 0.69], [1.5, 0.59], [2.0, 0.3], [2.3, 0.14]], "other_bands'_tops_eV": ["0.92", "1.25", "0.95 (unfinished)", "1.56 (unfinished)", "1.56 (unfinished)"], "moved_with_spin": false, "rise_in_the_cell's_pressure_from_start_to_top_GPa": 0.12}}, {"cell": 3, "took_the_site_of_a_host_atom": "Ni", "solution_energy_eV": {"r²SCAN": -0.16, "PBEsol": -0.13, "RPBE": 0.16}, "barrier_eV": {"r²SCAN": 1.55, "PBEsol": 1.53, "RPBE": 1.51}, "top_over_the_element_eV": {"r²SCAN": 1.39, "PBEsol": 1.4, "RPBE": 1.66}, "end_over_start_eV": {"r²SCAN": 0.62, "PBEsol": 0.46, "RPBE": 0.49}, "log10_of_the_hop's_rate_per_s": {"100 °C": {"r²SCAN": -8.0, "PBEsol": -7.8, "RPBE": -7.4, "spread": 0.6}, "400 °C": {"r²SCAN": 1.6, "PBEsol": 1.7, "RPBE": 1.9, "spread": 0.3}}, "in_r²SCAN": {"start's_distance_from_the_void_Å": 1.6, "at_the_start": {"neighbours": {"Ni": {"count": 2, "shortest_Å": 2.59, "mean_Å": 2.66}, "Zr": {"count": 9, "shortest_Å": 2.89, "mean_Å": 3.13}}, "charge_e": -0.9, "volume_Å³": 24.8, "moment_μB": 0.0, "atoms_near": "Ni 0.70 1.04 -2.26; Ni -0.86 -2.34 -1.14; Zr 1.40 -2.33 0.98; Zr -2.83 -0.31 0.55; Zr 1.01 2.59 0.92; Zr -0.82 0.64 2.90; Ni -1.67 2.34 1.20; Zr -1.69 -0.45 -2.60; Zr 1.41 -1.47 -2.38; Zr -1.49 2.52 -1.36; Zr 3.08 0.80 -0.89; Zr 2.66 0.05 2.42"}, "host_atoms_displaced_over_1_Å_at_the_start": {"Ni": 6, "Zr": 1}, "rise_in_the_cell's_pressure_on_insertion_GPa": 1.84, "estimated_change_at_a_relaxed_volume_eV": {"solution_energy": -0.12, "barrier": -0.02}, "at_the_top": {"neighbours": {"Ni": {"count": 2, "shortest_Å": 2.58, "mean_Å": 2.65}, "Zr": {"count": 8, "shortest_Å": 2.83, "mean_Å": 3.17}}, "charge_e": -0.93, "volume_Å³": 26.5, "moment_μB": 0.0, "atoms_near": "Ni 0.26 1.71 -1.91; Ni -1.46 -1.90 -1.28; Zr 1.10 -1.05 2.39; Zr -2.82 0.27 0.42; Zr 0.98 -0.70 -2.62; Zr 2.68 1.39 -0.66; Zr 0.62 3.02 1.02; Zr -1.66 -2.69 1.23; Zr -1.16 1.30 3.06; Zr -2.13 -0.11 -2.85"}, "moving_most_across_the_top": "Ni, 4.7 Å from the guest", "at_the_end": {"neighbours": {"Ni": {"count": 3, "shortest_Å": 2.65, "mean_Å": 2.75}, "Zr": {"count": 8, "shortest_Å": 2.85, "mean_Å": 3.05}}, "charge_e": -1.0, "volume_Å³": 24.6, "moment_μB": 0.0}, "jump_Å": 2.94, "neighbours_left_behind": 6, "other_atoms_that_moved_over_1_Å": ["Ni 2.2", "Zr 2.1", "Zr 2.0", "Zr 1.7", "Zr 1.5"], "band": [[0.0, 0.0], [0.2, 0.22], [0.4, 0.75], [0.6, 1.49], [0.8, 1.59], [1.2, 1.5], [1.6, 1.47], [1.9, 1.46], [2.5, 1.19], [2.9, 0.75], [2.9, 0.61]], "other_bands'_tops_eV": ["1.60", "1.66", "1.87", "1.87 (unfinished)", "1.94 (unfinished)", "2.26 (unfinished)"], "proposed_paths_that_gave_no_band": 1, "moved_with_spin": false, "rise_in_the_cell's_pressure_from_start_to_top_GPa": 0.17}}, {"cell": 3, "took_the_site_of_a_host_atom": "Zr", "solution_energy_eV": {"r²SCAN": -0.47, "PBEsol": -0.43, "RPBE": -0.19}, "barrier_eV": {"r²SCAN": 1.12, "PBEsol": 1.2, "RPBE": 1.12}, "top_over_the_element_eV": {"r²SCAN": 0.65, "PBEsol": 0.77, "RPBE": 0.92}, "end_over_start_eV": {"r²SCAN": 1.01, "PBEsol": 1.11, "RPBE": 1.06}, "log10_of_the_hop's_rate_per_s": {"100 °C": {"r²SCAN": -2.2, "PBEsol": -3.4, "RPBE": -2.2, "spread": 1.2}, "400 °C": {"r²SCAN": 4.8, "PBEsol": 4.1, "RPBE": 4.8, "spread": 0.7}}, "in_r²SCAN": {"start's_distance_from_the_void_Å": 1.8, "at_the_start": {"neighbours": {"Ni": {"count": 5, "shortest_Å": 2.68, "mean_Å": 2.88}, "Zr": {"count": 8, "shortest_Å": 3.03, "mean_Å": 3.13}}, "charge_e": -0.54, "volume_Å³": 22.2, "moment_μB": 0.0}, "host_atoms_displaced_over_1_Å_at_the_start": {"Ni": 2, "Zr": 3}, "rise_in_the_cell's_pressure_on_insertion_GPa": 1.97, "estimated_change_at_a_relaxed_volume_eV": {"solution_energy": -0.14, "barrier": -0.08}, "at_the_top": {"neighbours": {"Ni": {"count": 3, "shortest_Å": 2.63, "mean_Å": 2.81}, "Zr": {"count": 8, "shortest_Å": 3.01, "mean_Å": 3.08}}, "charge_e": null, "moment_μB": 0.0}, "moving_most_across_the_top": "Ni, 2.7 Å from the guest", "at_the_end": {"neighbours": {"Ni": {"count": 3, "shortest_Å": 2.67, "mean_Å": 2.77}, "Zr": {"count": 9, "shortest_Å": 2.96, "mean_Å": 3.14}}, "charge_e": -0.89, "volume_Å³": 24.5, "moment_μB": 0.0}, "jump_Å": 2.13, "neighbours_left_behind": 6, "other_atoms_that_moved_over_1_Å": ["Ni 2.6", "Zr 1.9", "Ni 1.6", "Ni 1.2", "Ni 1.1", "Zr 1.1"], "band": [[0.0, 0.0], [0.1, 0.1], [0.1, 0.3], [0.3, 0.51], [0.6, 0.87], [1.0, 0.93], [1.3, 0.95], [1.5, 1.08], [1.8, 1.14], [2.0, 1.1], [2.1, 1.07]], "other_bands'_tops_eV": ["2.47"], "moved_with_spin": false, "rise_in_the_cell's_pressure_from_start_to_top_GPa": 0.51}}], "run_times": ["a search for paths on the learned potential PET-MAD-S 1.6 (101 atoms): 2,584 s on 16 vCPUs (Intel Xeon).", "r²SCAN relaxations and elastic bands in our DFT code, for a guest in a void, 21 runs (101 atoms): 24 to 129 s each on one H100.", "searches for saddles and their ends with a learned potential, and not DFT, 9 runs (101 atoms): 38 to 117 s each on one shared H100.", "a search for paths on the learned potential PET-MAD-S 1.6, 4 runs (101 atoms): 1,914 to 2,266 s each on 4 vCPUs (AMD EPYC).", "searches for lower electronic states, and single points in r²SCAN, PBEsol and RPBE, in our DFT code, 6 runs (101 atoms): 107 to 137 s each on one H100.", "r²SCAN relaxation of an element's crystal in our DFT code (1 atoms): 19 s on 8 vCPUs (AMD EPYC).", "PBEsol relaxation of an element's crystal in our DFT code (1 atoms): 16 s on 8 vCPUs (AMD EPYC).", "RPBE relaxation of an element's crystal in our DFT code (1 atoms): 20 s on 8 vCPUs (AMD EPYC).", "searches for lower electronic states, and single points in r²SCAN, PBEsol and RPBE, in our DFT code, 3 runs (100 atoms): 38 to 57 s each on one H200."]}